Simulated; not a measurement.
{"formula": "LiReCl6", "space_group": "C2/m", "property": "orbital make-up of the electronic states", "method": {"name": "r²SCAN+rVV10, with Löwdin's projections of the states", "program": "our DFT code", "known_error": "In our tests on 61 crystals, our DFT code and VASP agreed within 0.05 eV on a centre and 1 point on a share nine times in ten, but another choice of orbitals often changes a share by 10 to 60% of itself, and typically moves a centre by 0.1 eV, or by 0.3 for an early metal's d and 0.7 for a metal's p."}, "notes": ["Our DFT code projects the states on free atoms' orbitals, made orthogonal by Löwdin's method, and our own script averages over energy, so counts and shares are approximate.", "A shell's centre is the mean energy of the middle 80% of its filled states, over all its element's atoms, and its marks are the means around their 10% and 90% points. Its count includes its share of the bonds, so a formally empty shell has one too.", "Energies are from the valence-band top, and states are counted down to −12 eV, or −17 for Cl 3p. A shell may have gaps between its marks, so its centre is a mean and needn't be a level. Weight in a distant band can pull a mark far out, and the centre too.", "The shares of the highest filled and the lowest empty state are means over any states that are degenerate with them. Those within 0.3 eV can differ, since a flatter band nearby can outweigh that state.", "The rest of the states lies in shells that aren't named, such as most elements' outer s, or in no orbital, as between the atoms. Most metals' empty p shells aren't projected on, so their neighbours' counts and shares take in part of that weight.", "These states are calculated without spin–orbit coupling, which would split Re 5d, and could mix or swap the make-up of the band edges.", "The remaining notes are on the crystal's structure and ground state.", "The ground state's two gaps alone don't show whether spin–orbit coupling has inverted the bands.", "Without a U, the gap in r²SCAN+rVV10 of a compound with moments on an open d shell can be several times too narrow.", "The magnetic orders were compared without spin–orbit coupling, which is strong on Re, and can change which is lowest.", "r²SCAN+rVV10 can choose the wrong magnetic order, or give one to a crystal that really has none."], "values": {"filled_shells": {"Re 5d": {"electrons_per_atom": 4.8, "centre_eV": -3.92, "lower_mark_eV": -5.3, "upper_mark_eV": -0.2}, "Cl 3p": {"electrons_per_atom": 5.3, "centre_eV": -2.83, "lower_mark_eV": -5.1, "upper_mark_eV": -1.3}}, "shares_within_0.3_eV_of_the_valence_band_top_percent": {"Cl 3p": 50, "Re 5d": 48, "the rest": 2}, "shares_within_0.3_eV_of_the_conduction_band_bottom_percent": {"Re 5d": 53, "Cl 3p": 46, "the rest": 2}, "shares_of_the_highest_filled_state_percent": {"Cl 3p": 52, "Re 5d": 47, "the rest": 1}, "shares_of_the_lowest_empty_state_percent": {"Re 5d": 54, "Cl 3p": 43, "the rest": 3}}, "structure": {"cell": {"a": 6.04, "b": 10.469, "c": 6.025, "beta": 90.42}, "sites": [["Li", "2a", 0, 0, 0], ["Re", "2c", 0, 0, 0.5], ["Cl", "4i", 0.3071, 0, 0.2637], ["Cl", "8j", 0.1611, 0.1547, 0.7208]], "relaxed_in": "r²SCAN+rVV10", "starting_structure": "a calculated one from the Alexandria database"}, "ground_state": {"method": "r²SCAN+rVV10", "program": "our DFT code", "energy_above_hull_meV_per_atom": 27, "magnetic_order": "antiferromagnetic"}, "run_times": {"this_property": ["Our DFT code, r²SCAN+rVV10 single point with density of states (16 atoms, 147 k-points, 605-point k-mesh for the density of states, spin-polarised): 69 s on 16 vCPUs (Intel Xeon)."]}}